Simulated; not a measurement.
{"formula": "Ni9Zn2Sb", "space_group": "P4/mmm", "property": "altermagnetism and spin splitting", "method": {"name": "r²SCAN", "program": "dft", "known_error": "Its classing of a given order agreed with a second analysis for all 137 antiferromagnets in our tests, so it is as sure as the calculated order and structure."}, "notes": ["The values leave out spin–orbit coupling.", "The remaining notes are on the crystal's structure and ground state.", "r²SCAN can give a metal moments that are too large, or that the real one lacks, and can choose the wrong order."], "caution": "The crystal's structure or ground state is in some doubt; see the notes after the results.", "structure": {"cell": {"a": 3.615, "c": 10.602}, "sites": [["Ni", "1a", 0, 0, 0], ["Ni", "2e", 0, 0.5, 0.5], ["Ni", "2g", 0, 0, 0.3375], ["Ni", "4i", 0, 0.5, 0.1772], ["Zn", "2h", 0.5, 0.5, 0.3399], ["Sb", "1c", 0.5, 0.5, 0]], "relaxed_in": "r²SCAN", "starting_structure": "a calculated one from the Alexandria database"}, "values": {"is_altermagnet": false, "largest_spin_moment_within_a_sphere_μB": 0.58}, "ground_state": {"method": "r²SCAN", "program": "dft", "energy_above_hull_meV_per_atom": 21, "magnetic_order": "antiferromagnetic", "kind_of_order_is_decided_in_this_method": false}, "notes_on_the_results": {"notes": ["In the calculated order, spins are parallel out to 3.61 Å, and opposed in all of the Ni4–Ni4 pairs at 3.76 Å and in none of the Ni2–Ni4 pairs at 4.27 Å. An element's sites are numbered as they come in the structure. The real crystal's pattern can be another.", "It isn't an altermagnet, since a translation takes one spin's atoms to the other's, which makes the two spins' bands the same at every k-point. None of the orders that were searched is one.", "The remaining notes are on the crystal's structure and ground state.", "The magnetic order is undecided, since the lowest states are too close to rank with confidence."]}}